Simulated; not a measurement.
{"material": "amorphous Ge₅₀As₁₂Te₃₈", "nominal_atomic_percent": {"As": 12.0, "Ge": 50.0, "Te": 38.0}, "how_its_cells_were_made": "A learned potential (a NEP) cooled 6 melts of about 100 atoms (starting temperature 1200 K) at 0.7 K/ps, under 0.3 GPa, and another, PET-MAD, annealed them. VASP, in r²SCAN+rVV10 without spin, then relaxed each glass's atoms and volume at 0 K. The melts were cooled under a load, which was chosen to bring six trial glasses near their measured densities. So fast a quench leaves more disorder than a real glass has, and the composition may really crystallise or unmix.", "cell": "Number 4 of 6. One cell's values scatter about the glass's.", "atoms_in_the_cell": {"As": 12, "Ge": 50, "Te": 38}, "structure": {"method": "A learned potential's quench, last relaxed in r²SCAN+rVV10 by our DFT code.", "cubic_cell_side_angstrom": 14.336, "positions_angstrom": {"As": [[0.78, 1.09, 3.89], [8.74, 0.28, 11.21], [12.76, 13.11, 6.55], [11.06, 6.36, 9.89], [12.82, 4.35, 2.2], [11.06, 0.82, 3.39], [9.07, 2.4, 3.57], [10.21, 8.96, 12.37], [13.13, 11.63, 3.21], [14.04, 9.55, 4.1], [12.28, 8.27, 11.31], [14.2, 9.6, 14.29]], "Ge": [[5.33, 6.03, 0.67], [1.5, 10.83, 7.92], [0.65, 2.11, 14.2], [8.82, 4.93, 3.4], [11.15, 5.8, 3.31], [2.24, 8.71, 13.69], [11.03, 13.58, 11.18], [5.72, 0.42, 5.12], [8.22, 5.66, 5.7], [11.11, 7.85, 1.89], [4.47, 3.85, 6.05], [7.28, 8.45, 3.17], [7.7, 6.44, 1.57], [3.94, 6.82, 11.17], [13.0, 2.38, 3.72], [9.68, 7.16, 14.25], [5.69, 7.38, 12.95], [11.93, 9.44, 5.58], [9.06, 1.48, 9.12], [3.28, 9.37, 8.87], [3.14, 5.54, 7.36], [13.54, 8.34, 2.01], [0.37, 11.56, 1.36], [9.14, 7.8, 10.44], [9.13, 2.34, 12.58], [11.7, 13.89, 13.67], [6.23, 12.33, 5.52], [0.93, 4.59, 11.15], [0.29, 6.07, 2.27], [0.93, 12.82, 9.2], [7.73, 1.77, 5.53], [2.12, 13.39, 12.57], [9.94, 6.42, 7.43], [14.33, 13.21, 4.67], [9.19, 0.41, 6.88], [9.92, 11.43, 12.46], [4.1, 11.08, 10.51], [11.36, 0.63, 5.83], [7.99, 13.09, 1.6], [3.46, 4.23, 0.2], [7.75, 1.3, 1.74], [6.92, 3.8, 6.59], [2.47, 6.27, 3.52], [14.08, 0.29, 8.01], [9.89, 4.48, 11.4], [7.45, 11.37, 12.47], [0.89, 2.02, 6.37], [12.73, 0.87, 10.06], [3.29, 10.31, 3.81], [12.5, 10.32, 9.93]], "Te": [[11.01, 1.97, 0.02], [11.47, 5.39, 13.36], [7.08, 3.17, 9.12], [2.21, 7.45, 5.82], [14.12, 11.85, 11.37], [9.79, 9.49, 3.46], [2.77, 12.26, 1.98], [5.18, 10.59, 7.09], [3.7, 11.19, 13.1], [3.3, 13.61, 10.05], [10.46, 11.96, 0.69], [3.95, 7.91, 2.03], [13.76, 9.2, 7.89], [6.62, 13.49, 13.69], [1.67, 8.12, 10.9], [8.8, 12.32, 6.04], [5.1, 6.44, 8.83], [8.83, 8.75, 8.04], [3.15, 1.17, 13.94], [12.46, 3.04, 6.23], [6.42, 7.48, 5.48], [2.25, 12.18, 5.75], [6.0, 11.06, 3.2], [10.55, 11.89, 9.14], [1.2, 5.77, 14.18], [6.84, 9.42, 14.1], [11.27, 2.98, 9.42], [12.05, 6.68, 5.72], [3.83, 1.4, 6.74], [3.7, 3.96, 3.53], [7.43, 6.0, 11.5], [7.12, 3.02, 14.11], [1.03, 4.49, 8.42], [6.68, 11.15, 10.0], [3.63, 4.23, 11.77], [5.23, 0.86, 2.62], [0.51, 1.79, 11.44], [13.9, 14.06, 0.74]]}}, "density": {"method": "The volume that VASP's r²SCAN+rVV10 gave after the learned potential's quench.", "known_error": "It was about 4% under the measured density in 32 chalcogenide glasses and films.", "g_per_cm3": 5.29}, "thermal_conductivity": {"method": "Calculated by the harmonic theory of Allen and Feldman, in r²SCAN+rVV10 without spin, by our plane-wave PAW DFT code. That relaxed the cell's atoms again at its volume, to 0.003 eV/Å, and found its force constants by perturbation theory, at 300 eV and Γ. They were interpolated to 4×4×4 wavevectors. The long-ranged forces of the Born charges are left out in this cell, where the filled and empty levels at that k-point, which may be a defect's, lie within 0.5 eV, and the levels there are smeared by 0.05 eV. A mode's diffusivity sums its couplings to the others by the heat flux, and we gave that sum's delta function a Gaussian's standard deviation of 0.39 meV, which is four spacings of the lower half of the modes. The modes have Bose–Einstein statistics, and the structure is frozen at every temperature. Anharmonicity, the long free paths of sound waves, any electrons' heat and a film's interfaces are left out.", "known_error": "It usually reads low, and it failed its check on changes. For about 35 chalcogenide glasses and films at room temperature, it gave a median of about 0.75 of the measured value, and 0.6 to 1.15 for eight in ten. Most bulk selenides read about 0.7, as did Ge₂Sb₂Te₅, the best-measured film, while one laboratory's films and two Te-rich glasses mostly read high. It followed the changes among bulk Ge–Ga–Se glasses, but among like tellurides it did worse than assuming none. Other temperatures are unchecked, and many such glasses soften or crystallise below 600 K.", "at_300_k_w_per_m_k": 0.175, "along_x_y_and_z_at_300_k_w_per_m_k": [0.159, 0.169, 0.197], "by_temperature_w_per_m_k": {"100 K": 0.159, "150 K": 0.168, "200 K": 0.172, "250 K": 0.174, "300 K": 0.175, "400 K": 0.176, "500 K": 0.177, "600 K": 0.177}}, "run_times": ["r²SCAN+rVV10 relaxation, perturbation theory and Allen–Feldman sums in our DFT code (100 atoms): 1,165 s on 16 vCPUs (AMD EPYC)."]}